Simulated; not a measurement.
{"formula": "Cs2HgCl4", "space_group": "Pnma", "property": "relaxed structure and ground state", "method": {"name": "PBEsol", "program": "dft", "in_general": "The crystal is relaxed with density functional theory in a plane-wave PAW code, using PBEsol, a GGA functional, with spin. DFT starts from a learned potential's guess (PET-MAD or PET-OMat) where that lies near the starting structure, and from the starting structure too where the guess goes far. A few collinear magnetic orders are tried wherever a moment survives, and the relaxation keeps the starting symmetry unless such an order lowers it. All this is at 0 K, for perfectly ordered crystals, without zero-point energy, spin–orbit coupling, a Hubbard U or long-range dispersion forces."}, "structure": {"cell": {"a": 9.764, "b": 7.468, "c": 13.658}, "sites": [["Cs", "4c", 0.017, 0.25, 0.1784], ["Cs", "4c", 0.3865, 0.25, 0.9305], ["Hg", "4c", 0.2884, 0.25, 0.5742], ["Cl", "4c", 0.0377, 0.25, 0.9196], ["Cl", "4c", 0.1801, 0.25, 0.4058], ["Cl", "8d", 0.1728, 0.5142, 0.6496]], "relaxed_in": "PBEsol", "starting_structure": "a calculated one from the Materials Project", "before_relaxation": {"space_group": "Pnma", "cell": {"a": 9.948, "b": 7.573, "c": 13.672}, "sites": [["Cs", "4c", 0.0157, 0.25, 0.1773], ["Cs", "4c", 0.3851, 0.25, 0.9252], ["Hg", "4c", 0.2881, 0.25, 0.5756], ["Cl", "4c", 0.0354, 0.25, 0.9144], ["Cl", "4c", 0.1788, 0.25, 0.4069], ["Cl", "8d", 0.1754, 0.5139, 0.6519]]}}, "values": {"volume_Å3_per_atom": 35.57, "density_g_per_cm3": 4.06, "formation_energy_eV_per_atom": -1.491, "band_gap_eV": 2.97, "least_direct_gap_eV": 2.97, "magnetic_order": "none"}, "notes_on_the_results": {"notes": ["Relaxed Cs₂HgCl₄: space group Pnma, 28 atoms in the primitive cell, 35.57 Å³ per atom, 4.06 g/cm³", "Neighbours: Cs1 has 9 Cl (7 at 3.47 to 3.54 and 2 at 4.00 Å). Cs2 has 8 Cl at 3.41 to 3.80 Å. Hg has 4 Cl (1 at 2.44, 2 at 2.50 and 1 at 2.53 Å) [HgCl₄ tetrahedron, angles 101 to 117°]. Cl1 has 1 Hg at 2.44 Å and 4 Cs (1 at 3.41, 1 at 3.54 and 2 at 4.00 Å). Cl2 has 1 Hg at 2.53 Å and 5 Cs at 3.48 to 3.80 Å. Cl3 has 1 Hg at 2.50 Å and 4 Cs at 3.47 to 3.59 Å. The shortest Cs–Hg distance is 3.93 Å.", "Formation energy: −1.491 eV per atom, from bcc Cs (space group Im-3m), solid Hg (space group R-3m) and Cl₂ molecules.", "Magnetism: no moments survive from a start with parallel spins.", "Band gap (PBEsol): 2.97 eV, direct, at Γ."]}, "run_times": {"this_calculation": ["The learned potential PET-MAD, first guess at the structure, which DFT may not use (28 atoms): 12 s on 4 vCPUs (AMD EPYC).", "PBEsol single point (28 atoms, 12 k-points, spin-polarised): 80 s on 4 vCPUs (Intel Xeon).", "PBEsol relaxation, 2 runs (28 atoms): 10 s (54 k-points, 2 steps) and 16 s (12 k-points, 7 steps) on 16 vCPUs.", "PBEsol single point with band energies (28 atoms, 12 k-points, bands at 28 k-points): 12 s on 16 vCPUs (AMD EPYC).", "PBEsol single point with band energies (28 atoms, 12 k-points, bands at 4 k-points): 14 s on 4 vCPUs (AMD EPYC).", "Together these used 17 vCPU-minutes."]}}